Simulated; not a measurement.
{"formula": "CsYMo2O8", "space_group": "P2/c", "property": "Seebeck coefficient against doping and temperature", "of": {"carriers": "holes"}, "method": {"name": "Boltzmann equation at a constant relaxation time, on r²SCAN's bands with spin–orbit coupling", "program": "The DFT code and BoltzTraP2 26.3.1", "known_error": "In our only tests with gaps over 1 eV in r²SCAN, on three oxides and TiCoSb, whose gaps reach 2.2 eV, it fell short of all 14 measured coefficients, typically by a third. Our checks add no k-points between the lines that a note describes, so a value can occasionally be off by several times what they show, above all where many bands cross near an edge, as in a supercell."}, "notes": ["Each mass is that of one parabolic band with as many holes and the same conductivity or Seebeck coefficient.", "While one sign of carrier conducts, the coefficient depends on how the relaxation time changes with energy, and not on its length. The second set of values has scattering in proportion to the density of states, which in doped crystals missed measurements by more, nearly always falling short, and sometimes had the wrong sign.", "Doping only moves the Fermi level in the static crystal's bands, which is crude at 10²¹ per cm³. Phonon drag and polarons are left out, and whether the crystal can be so doped or so heated isn't calculated.", "The remaining notes are on the crystal's structure and ground state.", "In a wide-gap oxide of Ti, V, Nb, Ta, Mo or W, the gap in r²SCAN is typically 0 to 15% below the measured edge of absorption, by our tests."], "caution": "Some of these results are doubtful; see the notes after them.", "structure": {"cell": {"a": 9.654, "b": 5.036, "c": 8.002, "beta": 93.01}, "sites": [["Cs", "2e", 0, 0.0602, 0.25], ["Y", "2f", 0.5, -0.0013, 0.25], ["Mo", "4g", 0.3064, 0.4783, 0.4874], ["O", "4g", 0.1421, 0.3883, 0.9746], ["O", "4g", 0.3161, 0.26, 0.3137], ["O", "4g", 0.3157, 0.2632, 0.6637], ["O", "4g", 0.434, 0.2503, 0.9959]], "relaxed_in": "r²SCAN", "starting_structure": "a calculated one from the Materials Project"}, "values": {"net_doping_per_cm3": [1e+18, 1e+19, 1e+20, 1e+21], "seebeck_coefficient_microvolt_per_K": {"300 K": [726, 528, 334, 156], "600 K": [799, 601, 402, 205], "900 K": [824, 625, 427, 227]}, "seebeck_coefficient_with_scattering_by_density_of_states_microvolt_per_K": {"300 K": [642, 444, 255, 120], "600 K": [769, 571, 374, 194], "900 K": [814, 615, 417, 223]}, "seebeck_coefficient_by_axis_microvolt_per_K": {"best conducting": {"300 K": [754, 556, 359, 164], "600 K": [805, 606, 408, 207], "900 K": [826, 628, 429, 228]}, "second": {"300 K": [704, 506, 313, 148], "600 K": [794, 596, 398, 205], "900 K": [821, 623, 424, 225]}, "third": {"300 K": [608, 410, 214, 45], "600 K": [701, 503, 306, 122], "900 K": [790, 592, 395, 220]}}, "conductivity_over_relaxation_time_1e18_per_ohm_m_s": {"300 K": [0.007, 0.07, 0.69, 6.7], "600 K": [0.0062, 0.062, 0.62, 6.0], "900 K": [0.0055, 0.055, 0.55, 5.3]}, "conductivity_over_relaxation_time_by_axis_1e18_per_ohm_m_s": {"best conducting": {"300 K": [0.011, 0.11, 1.1, 12], "600 K": [0.011, 0.11, 1.1, 11], "900 K": [0.0096, 0.096, 0.95, 9.3]}, "second": {"300 K": [0.0098, 0.097, 0.94, 8.1], "600 K": [0.0079, 0.079, 0.78, 7.4], "900 K": [0.0069, 0.069, 0.68, 6.6]}, "third": {"300 K": [0.00068, 0.0067, 0.059, 0.24], "600 K": [0.00024, 0.0024, 0.023, 0.15], "900 K": [0.00015, 0.0015, 0.015, 0.12]}}, "fermi_level_below_the_valence_band_top_eV": {"300 K": [-0.15, -0.09, -0.02, 0.05], "600 K": [-0.36, -0.24, -0.12, 0.02], "900 K": [-0.58, -0.4, -0.22, -0.03]}, "conductivity_mass_in_electron_masses": {"300 K": [4.0, 4.0, 4.1, 4.2], "600 K": [4.5, 4.5, 4.5, 4.7], "900 K": [5.1, 5.1, 5.1, 5.3]}, "seebeck_mass_in_electron_masses": {"300 K": [6.1, 6.1, 6.2, 6.5], "600 K": [5.3, 5.3, 5.3, 5.0], "900 K": [4.3, 4.3, 4.3, 4.0]}, "highest_power_factor_over_relaxation_time_1e10_W_per_m_K2_s": {"300 K": 16, "600 K": 25, "900 K": 27}, "doping_at_that_power_factor_per_cm3": {"300 K": 1e+21, "600 K": 1e+21, "900 K": 1e+21}, "seebeck_coefficient_at_that_power_factor_microvolt_per_K": {"300 K": 156, "600 K": 205, "900 K": 227}, "gap_of_these_bands_eV": 3.94}, "ground_state": {"method": "r²SCAN", "program": "dft", "energy_above_hull_meV_per_atom": 0, "magnetic_order": "none"}, "notes_on_the_results": {"notes": ["The bands have a gap of 3.94 eV, against a gap of 3.94 eV without spin–orbit coupling.", "Within 0.3 eV of their top, the valence bands have maxima at Γ (one valley), at the zone-boundary point k = (0.5, 0, 0) (one valley, 0.04 eV lower) and at Γ (one valley, 0.05 eV lower). Here k is in the reciprocal axes of the conventional cell. Valleys with a barrier of under 15 meV between them count as one. Where two bands cross, the interpolation can make the crossing look like a valley.", "The sums count the calculated bands' states within 1.2 eV of the band edges, with BoltzTraP2's limit on the Fermi function's argument (fd._FD_XMAX) set to 60. For the second set, our script finds the mean squared velocity at each energy in bins of 0.005 meV, on up to eight randomly shifted k-meshes.", "BoltzTraP2 interpolated the bands from 265 k-points that symmetry leaves distinct, and misses further points near the edges by about 2 meV. The crystal's lattice planes lie up to 9.6 Å apart, so each k-point near a band edge was put on a line of 12 across the zone, at right angles to those planes. As a check, the sums were repeated with lines of half as many, and with a Fourier series that is smoother from one line to the next, each time with other random shifts. That changes the given tables of Seebeck coefficients and conductivities by 2% or less, with a coefficient's size taken as at least 86 μV/K and at most 500.", "The values without an axis are for grains of all orientations side by side. In so low a symmetry the axes are the conductivity's principal ones, which are found anew at each doping and temperature. It can conduct under 5% as well along the third as it does at best, so the coefficient there is of little use.", "The highest power factor is sought among the dopings of 10¹⁷ to 10²¹ per cm³ that give the coefficient the carriers' own sign, and leave the Fermi level within 0.5 eV of the gap. At 300, 600 and 900 K it is still rising at one of those limits."]}, "run_times": {"this_property": ["r²SCAN+SOC single point with band energies, 2 runs (24 atoms, 24 k-points): 39 s (bands at 33 k-points) and 1.7 min (bands at 105 k-points) on 16 vCPUs (Intel Xeon).", "r²SCAN+SOC single point with band energies (24 atoms, 24 k-points, bands at 161 k-points): 2.2 min on 16 vCPUs (Intel Xeon).", "BoltzTraP2, band interpolation and Boltzmann transport, 3 runs (24 atoms, 24 bands): from 28 s (265 irreducible k-points) to 31 s (136 irreducible k-points) on 4 vCPUs (AMD EPYC), summing to 89 s.", "BoltzTraP2, band interpolation and search for valleys (24 atoms, 24 bands, 110 irreducible k-points): 2 s on 4 vCPUs (AMD EPYC).", "Together these used 79 vCPU-minutes."]}}